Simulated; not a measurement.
{"formula": "MnV3O9", "space_group": "C2/c", "property": "magnetic ground state among collinear orders", "method": {"name": "r²SCAN+U (U = 1.7 eV on Mn and 1 eV on V)", "program": "dft", "known_error": "On oxides and halides with a U in our tests, it told rightly whether a magnet has a net moment or is an antiferromagnet in 158 of 184, missed measured ordered moments by 0.3 μB on average, and gave an order to 10 of 11 that really have none. Its competing phases and elements may have used one too. Put on one zero, their energies agreed within 0.13 meV per atom in nine of ten, but about one magnetic run in fifty ended in another state."}, "notes": ["The moments are spins alone, and a site's is that within a sphere whose radius is about 0.4 of its atom's shortest bond.", "A label such as V2 counts that element's sites, in the structure's order.", "In our tests on oxides, the gap in r²SCAN with a U missed measured ones by 0.5 eV on average, and was about as often too wide as too narrow."], "caution": "Some of these results are doubtful; see the notes after them.", "values": {"magnetic_order": "antiferromagnetic", "kind_of_order_is_decided_in_this_method": true, "net_moment_μB_per_formula_unit": 0.0, "site_moments_μB": {"Mn": [3.29, -3.29], "V2": [0.06, -0.06]}, "list_of_orders": [{"order": "the ground state's order (spins opposed in all of the Mn–Mn pairs at 5.60 Å, none at 6.15 Å and none at 6.94 Å)", "energy_meV_per_magnetic_atom": -1.3}, {"order": "parallel spins", "energy_meV_per_magnetic_atom": 0}, {"order": "spins opposed in all of the Mn–Mn pairs at 5.60 Å, half at 6.15 Å and all at 6.94 Å", "energy_meV_per_magnetic_atom": 3.4}, {"order": "spins opposed in half of the Mn–Mn pairs at 5.60 Å, half at 6.15 Å and none at 6.94 Å", "energy_meV_per_magnetic_atom": 3.6}]}, "structure": {"cell": {"a": 14.047, "b": 6.94, "c": 10.158, "beta": 127.87}, "sites": [["Mn", "4c", 0.25, 0.25, 0], ["V", "4e", 0, 0.4785, 0.25], ["V", "8f", 0.1234, 0.0982, 0.1901], ["O", "4a", 0, 0, 0], ["O", "8f", 0.0742, 0.3299, 0.2011], ["O", "8f", 0.103, 0.3851, 0.9133], ["O", "8f", 0.1595, 0.0418, 0.8504], ["O", "8f", 0.237, 0.1235, 0.1865]], "relaxed_in": "r²SCAN+U (U = 1.7 eV on Mn and 1 eV on V)", "starting_structure": "a calculated one from the Alexandria database"}, "ground_state": {"method": "r²SCAN+U", "program": "dft", "energy_above_hull_meV_per_atom": 10}, "notes_on_the_results": {"notes": ["By their coarse meshes of k-points, the list's energies can be several meV off.", "Spins are opposed in all of the Mn–Mn pairs at 5.60 Å and in none at 6.15 Å. The spins form alternating (100) layers, 5.5 Å apart.", "This is the lowest state found from eight collinear starts. The list's distances and energies, per Mn, are from rougher runs with fewer k-points, on the structure relaxed from parallel spins. With the full k-points, and relaxed only where that promised a gain, this state lies 1.3 meV per Mn below parallel spins. Relaxing this order promised next to no gain, so its structure is the one to which the parallel start relaxed. The list leaves out further states, from +3.6 up.", "The electrons with a U may settle in several states, and this is the lowest that a search found in this cell."]}}